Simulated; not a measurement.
{"formula": "Rb3Np2PuTe6", "space_group": "P-31m", "property": "Bader charges", "method": {"name": "r²SCAN+rVV10, with Bader's analysis of the density", "program": "our DFT code", "known_error": "In our tests on over 100 crystals, our DFT code's and VASP's mean charges of an element differed by 0.01 e in the median, and by about 0.3 e at most, in perchlorates, where our DFT code's match a calculation with all the electrons."}, "notes": ["A Bader charge is not an oxidation state: in a salt it's usually smaller, and in an alloy it also counts how the atoms share the space.", "Our own script averages the atoms' charges, and gives any maximum of the density on a bond between two like atoms of a non-metal or metalloid to those atoms.", "The values leave out spin–orbit coupling.", "The remaining notes are on the crystal's structure and ground state.", "A partly filled 5f shell has several states in r²SCAN, and a calculation can end in one that is up to 0.1 eV per atom above the lowest, with another gap and another ranking of the magnetic orders.", "The ground state's moments on neptunium and plutonium are the spins alone, without the orbital moments that spin–orbit coupling brings. The real moments on neptunium and plutonium, and their order, may be quite different, or they may vanish.", "With moments on an open 5f shell, the gap in r²SCAN+rVV10 was typically one to two thirds of HSE06's in our tests, both without spin–orbit coupling, which may narrow them.", "r²SCAN+rVV10 can choose the wrong magnetic order, or give one to a crystal that really has none."], "caution": "The crystal's structure or ground state is in some doubt; see the notes after the results.", "values": {"mean_charges_e": {"Rb": 0.78, "Np": 1.68, "Pu": 1.61, "Te": -1.22}, "mean_basin_volumes_Å3": {"Rb": 30.8, "Np": 24.1, "Pu": 23.7, "Te": 50.8}}, "structure": {"cell": {"a": 7.923, "c": 8.655}, "sites": [["Rb", "1a", 0, 0, 0], ["Rb", "2c", "1/3", "2/3", 0], ["Np", "2d", "1/3", "2/3", 0.5], ["Pu", "1b", 0, 0, 0.5], ["Te", "6k", 0.3326, 0, 0.2961]], "relaxed_in": "r²SCAN+rVV10", "starting_structure": "a calculated one from the Alexandria database"}, "ground_state": {"method": "r²SCAN+rVV10", "program": "our DFT code", "energy_above_hull_meV_per_atom": 31, "magnetic_order": "antiferromagnetic"}, "notes_on_the_results": {"notes": ["The remaining notes are on the crystal's structure and ground state.", "In its magnetic order, a distortion strains the crystal by up to 0.6% and shifts atoms by up to 0.01 Å, which is averaged out in the structure that is given.", "The ground state's band edges weren't searched for again with spin–orbit coupling, so its gap with that may be too wide."]}, "run_times": {"this_property": ["Our DFT code, r²SCAN+rVV10 single point with Bader charges (24 atoms, 48 k-points, spin-polarised): 17 min on 16 vCPUs (Intel Xeon)."]}}